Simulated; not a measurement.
{"formula": "RbTaO3", "space_group": "C2/m", "property": "point defect", "of": {"defect": "interstitial H"}, "method": {"name": "HSE06 supercell at one k-point, with the atoms held where r²SCAN left them after a search in PBEsol, and corrected for its size", "program": "VASP 6.6.1, with our DFT code for the band gap and the permittivities, and pydefect 0.10.1 for the correction", "known_error": "Hydrogen's levels were 0.09 eV from measured ones on average in eight semiconductors, though in wide gaps it came out deep where a shallow state is also seen."}, "notes": ["Charges from +1 to −1 were calculated, in a supercell of 60 atoms whose images lie 9.6 Å apart. There, at one mean-value k-point, away from Γ, VASP relaxed eleven defect structures with PBEsol, and then, with r²SCAN, the best at each charge that the defect held. A relaxation stops, often at its first step in the second functional, once it is predicted to gain under 4 meV more in the first or 8 meV in the second, and that gain is counted. One that runs out of steps may have up to 50 meV left. The size correction (after Kumagai and Oba) uses a static permittivity of 8 to 22 by axis.", "Only its likeliest places were calculated, so a lower one may have been missed. Only the nearest neighbours are listed, so longer bonds may be left out.", "In such a compound of Ta, HSE06's gap may be too wide as well as too narrow, and the levels' depths err with it.", "The remaining notes are on the crystal's structure and ground state.", "In a wide-gap oxide of Ti, V, Nb, Ta, Mo or W, the gap in r²SCAN is typically 0 to 15% below the measured edge of absorption, by our tests."], "structure": {"cell": {"a": 9.614, "b": 8.52, "c": 8.169, "beta": 95.06}, "sites": [["Rb", "4g", 0, 0.234, 0], ["Rb", "4i", 0.3382, 0, 0.2608], ["Ta", "4h", 0, 0.1894, 0.5], ["Ta", "4i", 0.2604, 0, 0.6959], ["O", "4i", 0.1227, 0, 0.448], ["O", "4i", 0.3315, 0, 0.909], ["O", "8j", 0.1135, 0.34, 0.3977], ["O", "8j", 0.1197, 0.1672, 0.7111]], "relaxed_in": "r²SCAN", "starting_structure": "a measured one from the Crystallography Open Database"}, "values": {"host_band_gap_eV": 5.13, "stable_charges": [1, -1], "transition_levels": [{"charges": "+1/-1", "above_valence_band_eV": 4.08, "below_conduction_band_eV": 1.05}]}, "ground_state": {"method": "r²SCAN", "program": "our DFT code", "energy_above_hull_meV_per_atom": 0, "magnetic_order": "none"}, "notes_on_the_results": {"notes": ["VASP then ran HSE06 on three of the defect's structures and on the perfect cell, with the atoms held. Those are the states that were stable in r²SCAN or might become so, and the hybrid hasn't tested any other charge. The valence-band top is the perfect cell's highest level, moved by r²SCAN's step from its k-point to the true top, and the gap of 5.1 eV is HSE06's by our DFT code. These values leave out spin–orbit coupling, which narrows the ground state's gap by 0.03 eV.", "As the Fermi level rises through the gap, the defect's charge goes from +1 to −1. (+1/−1) lies 4.08 eV above the valence-band top and 1.05 eV below the conduction-band bottom. It takes more than one electron at once (negative U), and there the charge 0 lies 0.84 eV higher.", "Counting from the valence-band top, the study from r²SCAN's energies, in the same gap, has (+1/−1) at 3.95 eV.", "At a charge of +1, it has 1 O at 1.01 Å. At a charge of −1, it has 1 Ta at 1.89 Å, 1 O at 2.28 Å and 2 Rb at 2.71 to 2.73 Å."]}, "run_times": {"this_property": ["Our DFT code, r²SCAN single point (20 atoms, 32 k-points): 14 s on 4 vCPUs (Intel Xeon 6975P-C).", "Our DFT code, HSE06 single point with band energies (20 atoms, 18 k-points, bands at 4 k-points): 80 s on 16 vCPUs (AMD EPYC).", "Our DFT code, r²SCAN single point with band energies (20 atoms, 75 k-points, bands at 4 k-points): 17 s on 4 vCPUs (Intel Xeon Platinum 8488C).", "Our DFT code, r²SCAN DFPT Γ-point phonons, permittivity and Born charges with their ground state (20 atoms, 32 k-points, further k-points of its own for the field's response): 31 s on 16 vCPUs (AMD EPYC).", "pydefect, finite-size charge corrections, 20 runs: 2 to 4 s each on 4 vCPUs (AMD EPYC), summing to 53 s.", "Its runs, timed or not, include those on the perfect crystal, and the semilocal search for the defect's structures."]}}